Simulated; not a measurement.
{"formula": "CsNiAsF6", "space_group": "C2", "property": "band gap", "method": {"name": "HSE06, without phonons or spin–orbit coupling", "program": "dft", "known_error": "In our tests on 44 magnetic insulators of 3d metals, HSE06 missed the measured gap, mostly an edge of absorption, by 0.7 eV on average, and was usually too wide."}, "notes": ["Excitations within a partly filled d shell can absorb light far below this gap.", "Coordinates of k are in the reciprocal axes of the conventional cell.", "The remaining notes are on the crystal's structure and ground state.", "r²SCAN+U can choose the wrong magnetic order, or give one to a crystal that really has none."], "caution": "The crystal's structure or ground state is in some doubt; see the notes after the results.", "values": {"band_gap_eV": 5.18, "gap_type": "direct", "valence_top_at": "zone-boundary point k = (0, 1, 0.5)", "conduction_bottom_at": "zone-boundary point k = (0, 1, 0.5)", "least_direct_gap_eV": 5.18, "sizes_of_the_largest_moments_within_atomic_spheres_μB": {"Ni": 1.74}}, "structure": {"cell": {"a": 5.928, "b": 8.567, "c": 6.44, "beta": 92.85}, "sites": [["Cs", "2a", 0, 0, 0], ["Ni", "2b", 0, 0.6888, 0.5], ["As", "2b", 0, 0.3208, 0.5], ["F", "4c", 0.1195, 0.4853, 0.6556], ["F", "4c", 0.2188, 0.8333, 0.6622], ["F", "4c", 0.2809, 0.2009, 0.7138]], "relaxed_in": "r²SCAN+U (U = 2.4 eV on Ni)", "starting_structure": "a calculated one from the Alexandria database"}, "ground_state": {"method": "r²SCAN+U", "program": "dft", "energy_above_hull_meV_per_atom": 124, "band_gap_eV": 4.02, "magnetic_order": "ferromagnetic", "kind_of_order_is_decided_in_this_method": false}, "notes_on_the_results": {"notes": ["Both edges belong to the minority spin.", "The remaining notes are on the crystal's structure and ground state.", "The magnetic order is undecided, since the lowest states are too close to rank with confidence.", "The gap depends on the order: in r²SCAN+U and on the same k-points, another state, with opposed spins and no net moment, has a gap that is 0.06 eV wider."]}, "run_times": {"this_property": ["HSE06 single point with band energies (9 atoms, 45 k-points, bands at 6 k-points, spin-polarised): 93 s on 16 vCPUs (Intel Xeon)."]}}